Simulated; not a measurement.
{"formula": "SnIrSe", "space_group": "P2_1/c", "property": "lattice thermal conductivity", "of": {"temperature_K": 300}, "method": {"name": "the phonons' Boltzmann equation with three-phonon, four-phonon and isotope scattering, and wave-like tunnelling between branches, on forces from r²SCAN", "program": "The DFT code, phono3py 4.13 and FourPhonon 1.3, with our own scripts for the force constants", "known_error": "In our test of r²SCAN near 300 K on 44 crystals that are bonded in three dimensions, it lay typically 13% above single crystals' measured values and 50% above polycrystals', and one in ten was off by a factor of 2."}, "notes": ["The conductivity is a mean over directions, for the perfect lattice as it is at 0 K, whether or not that survives to this temperature.", "The force constants were fitted to the forces in 118 randomly displaced supercells, with Born charges found by perturbation theory with r²SCAN.", "The strongest bonds set the cubic forces' share, which says little of a loosely held atom.", "The carriers' medians are weighted by the heat that each mode carries, and that of the free path needn't be the product of the other two. These medians follow whichever modes still carry the heat, so more scattering can raise them.", "Branches are counted from the lowest at each wavevector.", "The phonons' mesh has 729 wavevectors, and a listed mode's share of the heat is that of all its equivalent wavevectors together. The modes nearest Γ also stand for the longer waves that the mesh misses, so their shares, and those of the lowest frequencies, depend on the mesh.", "Tunnelling between branches is in the conductivity, and is left out of the shares of the heat and of the medians.", "The grains' walls are taken to scatter every phonon. The values by axis within one grain include tunnelling.", "The crystal is taken as perfectly ordered, and any mixing of its elements on one kind of site, as in a solid solution, would usually lower the conductivity, and greatly if their masses differ widely.", "Wavevectors q are in the reciprocal axes of the conventional cell.", "The values leave out spin–orbit coupling."], "structure": {"cell": {"a": 6.439, "b": 6.377, "c": 6.473, "beta": 113.08}, "sites": [["Sn", "4e", 0.142, 0.1392, 0.3804], ["Ir", "4e", 0.2891, 0.5062, 0.3026], ["Se", "4e", 0.3486, 0.6306, 0.6852]], "relaxed_in": "r²SCAN", "starting_structure": "a calculated one from the Alexandria database"}, "values": {"conductivity_W_per_m_K": 14, "conductivity_by_axis_W_per_m_K": {"a": 14, "b": 14, "c": 14}, "isotopically_pure_conductivity_W_per_m_K": 14, "conductivity_in_100_nm_grains_W_per_m_K": 6.6, "conductivity_by_axis_within_one_100_nm_grain_W_per_m_K": {"a": 6.5, "b": 6.7, "c": 6.3}, "frequency_below_which_heat_is_carried_in_100_nm_grains_cm-1": {"50%": 74, "90%": 132}, "percent_of_heat_by_the_lowest_three_branches_in_100_nm_grains": 62, "lattice_thermal_diffusivity_mm2_per_s": 7.3, "isochoric_heat_capacity_MJ_per_m3_K": 1.93, "heat_carriers": {"median_free_path_nm": 110, "median_speed_km_per_s": 2.5, "median_lifetime_ps": 35, "percent_of_heat_capacity_that_carries_half_the_heat": 1.0}, "frequency_below_which_heat_is_carried_cm-1": {"50%": 52, "90%": 108}, "percent_of_heat_by_frequency_cm-1": {"0 to 20": 7, "20 to 40": 32, "40 to 60": 19, "60 to 80": 18, "80 to 100": 11, "100 to 120": 6, "120 to 140": 3, "over 140": 4}, "percent_of_heat_by_branch": {"1": 32, "2": 21, "3": 26, "4": 3, "5": 3, "6": 2, "7 to 36": 11}, "modes_that_carry_the_most_heat": [{"branch": 3, "at": "q = (1/9, 0, −1/9)", "equivalent_wavevectors": 2, "frequency_cm-1": 30, "speed_km_per_s": 4.2, "lifetime_ps": 230, "percent_of_heat": 2.6}, {"branch": 3, "at": "q = (0, 0, 1/9)", "equivalent_wavevectors": 2, "frequency_cm-1": 30, "speed_km_per_s": 4.7, "lifetime_ps": 190, "percent_of_heat": 2.5}, {"branch": 1, "at": "q = (0, 1/9, 0)", "equivalent_wavevectors": 2, "frequency_cm-1": 14, "speed_km_per_s": 2.4, "lifetime_ps": 610, "percent_of_heat": 2.2}, {"branch": 1, "at": "q = (1/9, 1/9, −1/9)", "equivalent_wavevectors": 4, "frequency_cm-1": 23, "speed_km_per_s": 2.5, "lifetime_ps": 320, "percent_of_heat": 2.0}, {"branch": 3, "at": "q = (0, 1/9, 0)", "equivalent_wavevectors": 2, "frequency_cm-1": 29, "speed_km_per_s": 4.9, "lifetime_ps": 140, "percent_of_heat": 2.0}, {"branch": 3, "at": "q = (1/9, 0, 0)", "equivalent_wavevectors": 2, "frequency_cm-1": 30, "speed_km_per_s": 4.8, "lifetime_ps": 120, "percent_of_heat": 1.7}, {"branch": 3, "at": "q = (0, 1/9, 1/9)", "equivalent_wavevectors": 4, "frequency_cm-1": 40, "speed_km_per_s": 4.6, "lifetime_ps": 74, "percent_of_heat": 1.6}, {"branch": 1, "at": "q = (1/9, 0, 0)", "equivalent_wavevectors": 2, "frequency_cm-1": 15, "speed_km_per_s": 2.4, "lifetime_ps": 440, "percent_of_heat": 1.6}], "heat_capacity_weighted_anharmonic_linewidth_percent_of_frequency": 0.44, "cubic_forces_at_classical_thermal_displacements_percent_of_harmonic": 14, "four_phonon_percent_of_heat_carrying_phonons_scattering": 2, "tunnelling_percent_of_conductivity": 1}, "ground_state": {"method": "r²SCAN", "program": "dft", "energy_above_hull_meV_per_atom": 11, "magnetic_order": "none"}, "notes_on_the_results": {"notes": ["The conductivity would be 2% higher without four-phonon scattering, and unchanged in the relaxation-time approximation.", "Our own correction for the longest sound waves, which phono3py's mesh samples poorly, gives 13% of the conductivity.", "By the fitted force constants, the lowest optical mode at Γ is 83 cm⁻¹, with 56% of its kinetic energy on Sn, 25% on Ir and 20% on Se; and the lowest mode of the waves that double the cell, at q = (1/2, 0, 0), is 54 cm⁻¹, moving the atoms mostly along c, with 51% of its kinetic energy on Ir, 25% on Se and 24% on Sn. A mode can be low because its atoms are heavy, so these shares needn't show which atom is held most loosely.", "A separate calculation of its harmonic spectrum, by frozen waves, found no imaginary mode at its own wavevectors.", "The remaining notes are on the crystal's structure and ground state.", "At its size, the gap in r²SCAN is typically 20 to 40% too narrow, by our tests, and can be under half the real one."]}, "run_times": {"this_property": ["Drawing of randomly displaced supercells: 1 s on 4 vCPUs (Intel Xeon).", "r²SCAN single point, 116 runs: from 15 s (36 atoms, 2×2×2 k-mesh) to 7.9 min (60 atoms, 9 k-points) on 4 vCPUs, summing to 2.4 h.", "r²SCAN single point, 6 runs: from 12 s (48 atoms, 9 k-points) to 21 s (60 atoms, 6 k-points) on 16 vCPUs, summing to 91 s.", "r²SCAN DFPT permittivity and Born charges with their ground state (12 atoms, 96 k-points, 490-point k-mesh for the density and further k-points of its own for the field's response): 10 s on one H100 GPU.", "phono3py and FourPhonon, phonon Boltzmann transport with three-phonon scattering and randomly sampled four-phonon processes, after a fit of force constants to given forces (12 atoms, 729 three-phonon q-points): 6.8 min on 16 vCPUs (AMD EPYC).", "Together these used 12 vCPU-hours and 10 s of an H100."]}}